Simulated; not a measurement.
{"film": "amorphous Ga–Zn oxide (Ga:Zn = 2:1)", "defect": "one added H", "series": "Added H atoms in amorphous Ga–Zn oxide (Ga:Zn = 2:1), from site to site", "method": "Plane-wave PAW DFT in our DFT code, at the one k-point (¼, ¼, ¼) and at the film's own fixed lattice. r²SCAN found the structures, with the middle of a smooth cutoff at 330 eV in the searches and then at 540 eV. HSE06, DD-PBE0 and HISS are single points at those structures, at 510 eV. DD-PBE0 has 1/ε∞ = 0.313 of exact exchange, by the film's calculated ε∞, and HISS is a double range-separated hybrid. An even number of electrons was relaxed without spin, and then tested for a lower magnetic state in r²SCAN, but in the hybrids only at saddles with a narrow gap. \"HSE06, relaxed\" is no single point, but has each structure converged again in HSE06. At each charge DFT relaxed starting structures about the site, and for a full shell that stayed there a learned potential proposed more. The lowest form at the site was taken, which needn't be the lowest in the cell. Where hops were searched, it then settled, step by step, into any lower minimum that it reaches with its electrons kept, either over less than 0.2 eV or, if that minimum is no hop away, by a way no higher than its lowest hop. Values are for the settled form unless they say otherwise. H was searched throughout one sphere, of radius 3.5 Å about an O, so its forms lie at different places. At +1 it's a hydroxyl. At −1 it was searched as H⁻ on metal, and separately as a hydroxyl beside two electrons that metals trap within 4.2 Å of the H, and a level takes the lower of those in each method unless it says otherwise. That second search mostly began by drawing two metals together as the O between them made way. It had no learned potential, hops or settling, so how fast its form arises is unknown, and charge 0 wasn't started from it. A hop moves an O or H by over 1.5 Å to another site, or changes what an H is bonded to. It keeps any trapped electrons at every minimum and saddle on its way, and in r²SCAN has a barrier back of at least 0.15 eV. Its barrier is r²SCAN's highest saddle over the start, with no zero-point energy or correction for images. Where it has several, those within 0.1 eV of that one were tested too, and some lower ones, as where its prefactor is large. Its rate adds the waiting time over any of them that lengthens the wait by a quarter or more in some method. An untested one may still be the slowest. A rate is along that one way, and counts no time in any minimum but the start. A hop's end may fall further. A single hop may be undone, so these aren't the activation energies of diffusion. Climbing-image nudged elastic bands (NEBs) ran towards the likeliest neighbouring minima. A saddle was sought at each hump, and any that converged was relaxed down both sides, until saddles, or NEBs with no hump, joined the two ends, or a few rounds had run. The lowest hops found are given, with each sort of end in turn. Rates are from harmonic transition-state theory with quantum modes and no thermal expansion, times Skodje and Truhlar's tunnelling factor for a parabolic barrier. A prefactor is one saddle's rate divided by exp(−barrier/kT), so it includes the zero-point energy, which the barrier leaves out. Every method's rate has r²SCAN's prefactor, in which any other mode within 15 cm⁻¹ of zero counts as 15. The modes are the whole cell's, at the lower cutoff. Structures and charges are r²SCAN's. In, Ga and Zn count as bonded to O within 2.65, 2.35 and 2.5 Å, and to H within 2.45, 2.2 and 2.25. A bond to O is broken or made if it passes that by 0.15 Å on both sides. Coordinates are in Å from the O, the vacant site, the H or the middle of two H.", "film's_making": "The film is modelled by 8 cubic, periodic and stoichiometric cells of 168 atoms, with no surface and no hydrogen of their own. A learned potential cooled each from a melt, at 10 K/ps from 1,900 to 700 K, at no pressure. r²SCAN relaxed the cells to zero pressure, though a cube keeps a shear stress of about 1 GPa, and aged them: it put a vacancy (neutral, and +2) or a proton at each O, or a hydride beside each metal atom, relaxed, undid that and relaxed again, and kept any form that was over 0.04 eV lower with no O–O or metal–metal bond. A wider search can still find lower ones. A sputtered or ALD film isn't made so, and its structure may differ.", "known_errors": "At 34 sites r²SCAN's search was repeated with twice the effort and another seed. Of their 50 lowest barriers, 37 stayed within 0.05 eV. The rest moved by a median of 24%, and three several-fold, mostly as the defect began in another form. At the full cutoff and with opposite finite differences, 12 hops' r²SCAN prefactors moved by 0.08 of a decade (root mean square; 20%), but the harmonic approximation itself wasn't tested. Converged again in cells eight times as large, in r²SCAN at the lower cutoff, 61 barriers moved by 0.10 eV (root mean square; 12% of their mean), and most where the defect rearranges the film widely. Nine more had saddles whose filled level lay over r²SCAN's conduction edge or within 0.3 eV of it, and at least four of those ionised. Even with their electrons kept at the defect, the nine fell by 25% on average (17% in HSE06 at those structures), and two by over 75%. At the same structures, 31 r²SCAN barriers differed in VASP by 0.05 eV (root mean square; 6%). Against the RPA at the same structures, 36 barriers of defects with H were on average 12% lower in r²SCAN, and 7 to 8% in HSE06 and DD-PBE0, while HISS's scattered by 12%. For 24 of bare vacancies, the root mean square difference was 5% in HSE06 and DD-PBE0, 10% in r²SCAN and 14% in HISS. ", "lab_check": "We found no measurement of single hops in a film, or of H⁻'s, so only H⁺'s long-range diffusion was tested. For H⁺ in crystalline In₂O₃, HSE06's diffusivity at 450 °C was 6 times the measured one, within our bar of 30 times, but its activation energy was 44% (0.21 eV) too high, which misses our bar of 25%. In amorphous InGaZnO₄, HSE06's diffusivity (a geometric mean of eight cells) was off from four measured ones by a factor of 12 (from the logarithms' root mean square), within the bar of 30, being about 12 times too low at 100 °C and 19 times too high at 400. Its activation energy was 54% (0.44 eV) over the slope through those four, which misses the bar of 25%, and the other methods' were 46 to 68% over. The search was widened after the first comparison, in which HSE06 had a factor of 14 and 61%. The four are from one study, by way of a later paper's figure, of films rich in H whose ratio we took to be 1:1:1, and don't lie on one line: deuterium's slope up to 200 °C is 0.89 eV, and H's from 300 °C is 1.29. In crystalline ZnO, where we set no bar as measured slopes disagree, HSE06's diffusivity at 300 °C was about 85 times two measured ones, which traps may lower. Models of films' anneals and transistors' drift that were built on like calculations have missed their tests against measurements.", "cell": {"atoms": "Ga48 Zn24 O96", "side_Å": 12.9, "film's_density_g/cm³": 5.08}, "site": "cell 7, site 112, an O that was chosen at random, apart from its cell's others", "charges": [{"charge": "+1", "start": {"hydrogen_is": "a hydroxyl", "hydrogen": [{"nearest_O_Å": 0.977, "next_O_Å": 2.31, "between_those_O_Å": 3.28, "nearest_O's_metals": "Ga at 1.89 Å (4 O), Zn at 2.15 Å (4 O), Zn at 2.15 Å (5 O)", "Bader_charge_e": 0.61}]}, "search": "16 relaxations at neighbouring places, 38 NEBs and 38 saddles", "hops": [{"hop": "the proton moves to another O", "saddles_on_the_way": 1, "H_moves_Å": [2.81], "film's_change": {"furthest_move": "Zn by 1.09 Å", "move_over_0.5_Å": "2 Zn and 2 O", "bonds_broken": "1 Ga–O and 3 Zn–O", "bonds_made": "1 Ga–O and 2 Zn–O"}, "saddle": {"its_unstable_mode_moves_most": "H", "hydrogen": [{"nearest_O_Å": 1.176, "next_O_Å": 1.29, "between_those_O_Å": 2.43, "nearest_O's_metals": "Ga at 1.84 Å (4 O), Zn at 2.05 Å (5 O), Zn at 2.17 Å (5 O)", "Bader_charge_e": 0.62}], "atoms_within_3.5_Å_of_the_moving_H_xyz": "H 0.00 0.00 0.00; O 1.03 -0.47 0.31; O -1.27 0.22 -0.05; Zn -0.54 -1.56 1.33; Ga 1.87 -0.86 -1.29; Zn -1.50 1.54 1.32; Zn 1.82 -0.29 2.20; O -0.94 -2.73 -0.07; O 1.41 0.38 -2.58; Ga -2.59 0.33 -1.42; O -0.02 -0.68 2.93; O 0.92 3.06 0.32; O -1.55 0.86 -2.94; Ga 0.13 1.53 -3.10; O 1.39 -2.49 -2.01", "imaginary_wavenumber_cm⁻¹": 792}, "end": {"hydrogen_is": "a hydroxyl", "hydrogen": [{"nearest_O_Å": 0.977, "next_O_Å": 1.9, "between_those_O_Å": 2.87, "nearest_O's_metals": "Ga at 1.91 Å (5 O), Zn at 1.93 Å (4 O)", "Bader_charge_e": 0.61}]}, "end_over_the_start_eV": {"r²SCAN": -0.16, "HSE06": -0.15, "DD-PBE0": -0.12, "HISS": -0.11, "HSE06, relaxed": -0.15}, "barrier_eV": {"r²SCAN": 0.46, "HSE06": 0.52, "DD-PBE0": 0.6, "HISS": 0.71, "HSE06, relaxed": 0.53}, "barrier's_range_across_methods": {"eV": 0.25, "percent_of_their_mean": 44}, "zero-point_change_eV": -0.17, "rates": {"100 °C": {"prefactor_THz": 6700.0, "log10_of_the_rate_per_second": {"r²SCAN": 9.6, "HSE06": 8.8, "DD-PBE0": 7.7, "HISS": 6.3, "HSE06, relaxed": 8.7}, "range_in_decades": 3.3, "H's_rate_over_D's": 4.5}, "250 °C": {"prefactor_THz": 1600.0, "log10_of_the_rate_per_second": {"r²SCAN": 10.8, "HSE06": 10.2, "DD-PBE0": 9.4, "HISS": 8.4, "HSE06, relaxed": 10.1}, "range_in_decades": 2.4, "H's_rate_over_D's": 2.9}, "400 °C": {"prefactor_THz": 790.0, "log10_of_the_rate_per_second": {"r²SCAN": 11.4, "HSE06": 11.0, "DD-PBE0": 10.4, "HISS": 9.6, "HSE06, relaxed": 10.9}, "range_in_decades": 1.8, "H's_rate_over_D's": 2.3}}}, {"hop": "the proton moves to another O", "saddles_on_the_way": 1, "H_moves_Å": [1.22], "film's_change": {"furthest_move": "Zn by 0.30 Å"}, "saddle": {"its_unstable_mode_moves_most": "H", "hydrogen": [{"nearest_O_Å": 1.235, "next_O_Å": 1.32, "between_those_O_Å": 2.55, "nearest_O's_metals": "Ga at 1.95 Å (5 O), Ga at 2.06 Å (4 O), Zn at 2.11 Å (4 O)", "Bader_charge_e": 0.62}], "atoms_within_3.5_Å_of_the_moving_H_xyz": "H 0.00 0.00 0.00; O -0.13 1.23 0.05; O 0.18 -1.30 0.09; Ga 0.10 1.62 1.95; Ga 0.76 -2.16 -1.45; Zn 0.78 2.01 -1.68; Zn 0.93 -1.73 1.96; O 1.16 0.24 2.60; Zn -2.65 0.18 1.09; Ga -1.70 2.19 -0.87; Zn -1.54 -2.38 0.67; O -2.72 -1.15 -0.26; O -1.58 0.87 2.49; O -1.02 1.61 -2.49; O 0.30 -1.15 -2.93; O -0.96 -2.10 2.56; O 2.58 -1.75 -1.55", "imaginary_wavenumber_cm⁻¹": 1204}, "end": {"hydrogen_is": "a hydroxyl", "hydrogen": [{"nearest_O_Å": 0.987, "next_O_Å": 2.16, "between_those_O_Å": 3.13, "nearest_O's_metals": "Ga at 1.98 Å (5 O), Ga at 2.07 Å (4 O), Zn at 2.21 Å (4 O)", "Bader_charge_e": 0.61}]}, "end_over_the_start_eV": {"r²SCAN": 0.34, "HSE06": 0.33, "DD-PBE0": 0.32, "HISS": 0.32, "HSE06, relaxed": 0.33}, "barrier_eV": {"r²SCAN": 0.63, "HSE06": 0.68, "DD-PBE0": 0.75, "HISS": 0.84, "HSE06, relaxed": 0.69}, "barrier's_range_across_methods": {"eV": 0.2, "percent_of_their_mean": 29}, "zero-point_change_eV": -0.15, "rates": {"100 °C": {"prefactor_THz": 1100.0, "log10_of_the_rate_per_second": {"r²SCAN": 6.5, "HSE06": 5.8, "DD-PBE0": 4.9, "HISS": 3.7, "HSE06, relaxed": 5.8}, "range_in_decades": 2.8, "H's_rate_over_D's": 6.0}, "250 °C": {"prefactor_THz": 210.0, "log10_of_the_rate_per_second": {"r²SCAN": 8.2, "HSE06": 7.7, "DD-PBE0": 7.1, "HISS": 6.2, "HSE06, relaxed": 7.7}, "range_in_decades": 2.0, "H's_rate_over_D's": 3.5}, "400 °C": {"prefactor_THz": 94.0, "log10_of_the_rate_per_second": {"r²SCAN": 9.2, "HSE06": 8.9, "DD-PBE0": 8.4, "HISS": 7.7, "HSE06, relaxed": 8.8}, "range_in_decades": 1.5, "H's_rate_over_D's": 2.6}}}, {"hop": "the proton moves to another O", "saddles_on_the_way": 1, "at_the_highest": "H turns on its O", "H_moves_Å": [3.25], "film's_change": {"furthest_move": "O by 0.72 Å", "move_over_0.5_Å": "1 O and 1 Zn", "bonds_broken": "2 Zn–O", "bonds_made": "1 Zn–O"}, "saddle": {"its_unstable_mode_moves_most": "H", "hydrogen": [{"nearest_O_Å": 0.962, "next_O_Å": 2.43, "between_those_O_Å": 3.05, "nearest_O's_metals": "Ga at 1.84 Å (4 O), Zn at 2.02 Å (4 O)", "Bader_charge_e": 0.55}], "atoms_within_3.5_Å_of_the_moving_H_xyz": "H 0.00 0.00 0.00; O -0.83 0.05 -0.48; Zn -0.18 0.07 2.18; Ga -0.29 -0.21 -2.22; O 0.49 -1.83 1.52; O 2.00 0.24 1.63; O 1.47 0.37 -2.11; Zn -2.64 -0.40 0.31; Ga 2.21 -1.49 0.74; O -2.12 -0.04 2.20; O 1.91 -2.19 -1.00; O 0.02 2.24 2.17; Ga 3.07 1.24 0.41; O -0.83 -1.86 -2.79", "imaginary_wavenumber_cm⁻¹": 498}, "end": {"hydrogen_is": "a hydroxyl", "hydrogen": [{"nearest_O_Å": 1.006, "next_O_Å": 1.65, "between_those_O_Å": 2.65, "nearest_O's_metals": "Ga at 1.90 Å (4 O), Ga at 1.99 Å (5 O)", "Bader_charge_e": 0.61}]}, "end_over_the_start_eV": {"r²SCAN": -0.06, "HSE06": -0.07, "DD-PBE0": -0.04, "HISS": -0.01, "HSE06, relaxed": -0.07}, "barrier_eV": {"r²SCAN": 0.69, "HSE06": 0.73, "DD-PBE0": 0.74, "HISS": 0.79, "HSE06, relaxed": 0.73}, "barrier's_range_across_methods": {"eV": 0.1, "percent_of_their_mean": 13}, "zero-point_change_eV": -0.05, "rates": {"100 °C": {"prefactor_THz": 110.0, "log10_of_the_rate_per_second": {"r²SCAN": 4.7, "HSE06": 4.2, "DD-PBE0": 4.0, "HISS": 3.4, "HSE06, relaxed": 4.2}, "range_in_decades": 1.3, "H's_rate_over_D's": 1.5}, "250 °C": {"prefactor_THz": 96.0, "log10_of_the_rate_per_second": {"r²SCAN": 7.3, "HSE06": 7.0, "DD-PBE0": 6.8, "HISS": 6.4, "HSE06, relaxed": 6.9}, "range_in_decades": 0.9, "H's_rate_over_D's": 1.4}, "400 °C": {"prefactor_THz": 92.0, "log10_of_the_rate_per_second": {"r²SCAN": 8.8, "HSE06": 8.5, "DD-PBE0": 8.4, "HISS": 8.1, "HSE06, relaxed": 8.5}, "range_in_decades": 0.7, "H's_rate_over_D's": 1.4}}}]}, {"charge": "−1", "start": {"hydrogen_is": "H on metal", "hydrogen": [{"nearest_O_Å": 2.365, "its_metals": "Ga at 1.54 Å (3 O), Zn at 2.16 Å (4 O)", "Bader_charge_e": -0.38}]}, "search": "22 relaxations at neighbouring places, 16 NEBs and 25 saddles", "ionising": "It can give electrons to the conduction band, as it becomes a hydroxyl. In r²SCAN the lowest such way found has its top 1.72 eV over the start. That is only an upper bound, and has no rate, since the band lies well over its true edge at this k-point.", "hops": [{"hop": "H moves among the metals", "saddles_on_the_way": 2, "at_the_highest": "a rearrangement on the way", "H_moves_Å": [2.44], "film's_change": {"furthest_move": "O by 1.49 Å", "move_over_0.5_Å": "2 O and 1 Zn", "bonds_broken": "1 Ga–O", "bonds_made": "1 Ga–O and 1 Zn–O"}, "saddle": {"its_unstable_mode_moves_most": "O", "hydrogen": [{"nearest_O_Å": 2.42, "its_metals": "Ga at 1.58 Å (4 O)", "Bader_charge_e": -0.4}], "moving_O's_metals": "Ga at 1.86 Å (4 O), Zn at 1.94 Å (4 O), Ga at 2.29 Å (4 O)", "atoms_within_3.5_Å_of_the_moving_O_xyz": "O 0.00 0.00 0.00; Ga 1.09 1.39 -0.58; Zn -0.13 0.17 1.92; Ga 1.48 -1.71 0.38; H 2.06 -0.47 1.18; Ga -1.86 1.52 -0.92; O -0.19 1.98 -1.79; O 0.62 -2.74 -1.04; Ga -0.97 -2.18 -1.82; O -2.22 -2.10 -0.46; O 2.65 0.95 -1.45; O -1.98 -0.33 2.47; O 1.37 2.84 0.48; O -0.40 -0.85 -3.07; O -3.19 0.55 -0.01; O -0.04 1.92 2.72", "imaginary_wavenumber_cm⁻¹": 167}, "end": {"hydrogen_is": "H on metal", "hydrogen": [{"nearest_O_Å": 2.652, "its_metals": "Zn at 1.54 Å (3 O)", "Bader_charge_e": -0.35}]}, "end_over_the_start_eV": {"r²SCAN": -0.34, "HSE06": -0.36, "DD-PBE0": -0.38, "HISS": -0.41, "HSE06, relaxed": -0.36}, "barrier_eV": {"r²SCAN": 0.43, "HSE06": 0.46, "DD-PBE0": 0.5, "HISS": 0.57, "HSE06, relaxed": 0.46}, "barrier's_range_across_methods": {"eV": 0.14, "percent_of_their_mean": 28}, "zero-point_change_eV": -0.04, "other_saddles_that_slow_it": [{"over_r²SCAN's_highest_eV": {"r²SCAN": -0.01, "HSE06": -0.06, "DD-PBE0": -0.07, "HISS": -0.09}, "imaginary_wavenumber_cm⁻¹": 109, "zero-point_change_eV": -0.05, "prefactor_THz": {"100 °C": 10.0, "250 °C": 7.2, "400 °C": 5.9}}], "rates": {"100 °C": {"prefactor_THz": 17.0, "log10_of_the_rate_per_second": {"r²SCAN": 7.0, "HSE06": 6.9, "DD-PBE0": 6.4, "HISS": 5.5, "HSE06, relaxed": 6.9}, "range_in_decades": 1.5, "H's_rate_over_D's": 1.3}, "250 °C": {"prefactor_THz": 14.0, "log10_of_the_rate_per_second": {"r²SCAN": 8.5, "HSE06": 8.5, "DD-PBE0": 8.2, "HISS": 7.6, "HSE06, relaxed": 8.5}, "range_in_decades": 1.0, "H's_rate_over_D's": 1.2}, "400 °C": {"prefactor_THz": 13.0, "log10_of_the_rate_per_second": {"r²SCAN": 9.4, "HSE06": 9.4, "DD-PBE0": 9.2, "HISS": 8.7, "HSE06, relaxed": 9.4}, "range_in_decades": 0.7, "H's_rate_over_D's": 1.1}}, "notes": ["Its rates, and H's over D's (in r²SCAN), count the other saddle given too, while the barrier and the prefactor beside them are those of r²SCAN's highest alone. A height over it is from single points at both saddles, as the search left them, with spin tested only at a narrow gap. Relaxed HSE06 takes HSE06's."]}, {"hop": "from H on metal to a hydroxyl", "saddles_on_the_way": 1, "H_moves_Å": [2.57], "film's_change": {"furthest_move": "Zn by 0.43 Å"}, "saddle": {"its_unstable_mode_moves_most": "H", "hydrogen": [{"nearest_O_Å": 1.215, "next_O_Å": 2.81, "between_those_O_Å": 3.85, "nearest_O's_metals": "Ga at 1.91 Å (4 O), Zn at 2.00 Å (4 O), Ga at 2.02 Å (5 O)", "Bader_charge_e": 0.2}], "atoms_within_3.5_Å_of_the_moving_H_xyz": "H 0.00 0.00 0.00; O -0.63 1.04 -0.02; Ga 1.00 -1.45 0.28; Zn -0.51 0.66 1.94; Ga 0.72 2.17 -0.76; O 0.20 -2.54 -1.17; Ga -1.34 -1.86 -1.91; O 2.24 1.47 -1.49; O -2.55 -1.64 -0.51; Ga -2.18 1.97 -0.91; O -0.74 -0.43 -3.04; O 0.64 -2.61 1.76; O -0.54 2.66 -2.00; O -2.34 0.10 2.43; O 2.76 -1.95 -0.21; O 0.06 -0.50 3.42", "imaginary_wavenumber_cm⁻¹": 934}, "end": {"hydrogen_is": "a hydroxyl", "hydrogen": [{"nearest_O_Å": 0.972, "next_O_Å": 2.13, "between_those_O_Å": 3.02, "nearest_O's_metals": "Ga at 1.97 Å (5 O), Ga at 1.97 Å (4 O), Zn at 2.24 Å (4 O)", "Bader_charge_e": 0.6}], "trapped_electrons": {"of_the_highest_filled_level": "Ga with 3 O has 29% (and gains 0.91 e), Zn with 4 O has 16% (and gains 0.25 e)", "closest_of_those_metals": "Ga–Zn at 2.55 Å, against 3.16 in the perfect film"}}, "end_over_the_start_eV": {"r²SCAN": 0.62, "HSE06": 0.61, "DD-PBE0": 0.68, "HISS": 0.82, "HSE06, relaxed": 0.61}, "barrier_eV": {"r²SCAN": 0.93, "HSE06": 0.96, "DD-PBE0": 1.01, "HISS": 1.11, "HSE06, relaxed": 0.96}, "barrier's_range_across_methods": {"eV": 0.18, "percent_of_their_mean": 18}, "zero-point_change_eV": -0.08, "rates": {"100 °C": {"prefactor_THz": 170.0, "log10_of_the_rate_per_second": {"r²SCAN": 1.6, "HSE06": 1.3, "DD-PBE0": 0.6, "HISS": -0.8, "HSE06, relaxed": 1.3}, "range_in_decades": 2.5, "H's_rate_over_D's": 2.9}, "250 °C": {"prefactor_THz": 78.0, "log10_of_the_rate_per_second": {"r²SCAN": 4.9, "HSE06": 4.6, "DD-PBE0": 4.1, "HISS": 3.2, "HSE06, relaxed": 4.6}, "range_in_decades": 1.8, "H's_rate_over_D's": 2.1}, "400 °C": {"prefactor_THz": 54.0, "log10_of_the_rate_per_second": {"r²SCAN": 6.8, "HSE06": 6.6, "DD-PBE0": 6.2, "HISS": 5.4, "HSE06, relaxed": 6.5}, "range_in_decades": 1.4, "H's_rate_over_D's": 1.8}}}]}], "note_on_the_runs": "A run of rough relaxations has up to four, with the time of all and the steps of the longest.", "run_times": ["rough r²SCAN relaxations of a search, in our DFT code, 10 runs (169 atoms): 178 to 1,186 s each on 4 vCPUs (AMD EPYC, Intel Xeon).", "rough r²SCAN bands, with their saddles and descents, in our DFT code, 52 runs (169 atoms): 170 to 5,535 s each on 4 vCPUs (AMD EPYC, Intel Xeon).", "rough r²SCAN bands, with their saddles and descents, in our DFT code, 2 runs (169 atoms): 556 to 1,231 s each on 8 vCPUs (AMD EPYC, Intel Xeon).", "r²SCAN saddle search and single point, in our DFT code, 6 runs (169 atoms): 220 to 834 s each on 8 vCPUs (AMD EPYC, Intel Xeon).", "single points in HSE06, DD-PBE0, HISS, with the search for lower states, in our DFT code, 10 runs (169 atoms): 37 to 50 s each on one H100.", "HSE06 saddle search and single point, in our DFT code, 5 runs (169 atoms): 25 to 34 s each on one H100.", "r²SCAN relaxation and single point, in our DFT code, 5 runs (169 atoms): 154 to 1,179 s each on 8 vCPUs (AMD EPYC, Intel Xeon).", "HSE06 relaxation and single point, in our DFT code, 5 runs (169 atoms): 22 to 24 s each on one H100.", "the whole cell's rough r²SCAN force constants, by finite differences, in our DFT code, 8 runs (169 atoms): 164 to 207 s each on one H100.", "single points in r²SCAN, HSE06, DD-PBE0, HISS, with the search for lower states, in our DFT code, 2 runs (169 atoms): 39 to 60 s each on one H100."]}